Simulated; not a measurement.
{"formula": "Cs2Ag2Se3", "space_group": "C2/c", "property": "relaxed structure and formation energy", "method": {"name": "r²SCAN+rVV10", "program": "dft"}, "notes": ["A learned potential took the relaxation's first steps, and DFT finished it. No distortion of lower symmetry was looked for, except any that an order of spins or orbitals brings, so the crystal may be unstable against one.", "The hull is built from a list of measured and predicted phases of these elements, in the same method. Most of those were relaxed by a learned potential and then loosely by DFT, which in a few left the potential's cell as it was.", "In our tests the cohesive energies of 22 transition metals missed by 0.4 eV per atom on average, and a compound carries its elements' errors in proportion.", "A label such as Se1 counts that element's sites, in the structure's order.", "The formation energy is relative to bcc Cs, fcc Ag and trigonal Se.", "r²SCAN+rVV10 puts Cu's and Ag's filled d levels too high, so such a compound's gap is typically 0.6 to 1.1 eV too narrow, and can close."], "caution": "Some of these results are doubtful; see the notes after them.", "structure": {"cell": {"a": 9.658, "b": 12.403, "c": 7.36, "beta": 81.37}, "sites": [["Cs", "8f", 0.2025, 0.1094, 0.1123], ["Ag", "8f", 0.0795, 0.3432, 0.4713], ["Se", "4e", 0, 0.4732, 0.25], ["Se", "8f", 0.1154, 0.1756, 0.6494]], "relaxed_in": "r²SCAN+rVV10", "before_relaxation": {"source": "a guess, made by putting other elements into another crystal's structure, and relaxing or resizing it with learned potentials", "space_group": "C2/c", "cell": {"a": 9.701, "b": 13.62, "c": 7.322, "beta": 90.25}, "sites": [["Cs", "8f", 0.2361, 0.1003, 0.1193], ["Ag", "8f", 0.0754, 0.2948, 0.4468], ["Se", "4e", 0, 0.4306, 0.25], ["Se", "8f", 0.1129, 0.161, 0.6705]]}}, "values": {"formation_energy_eV_per_atom": -0.713, "energy_above_hull_meV_per_atom": 58, "cohesive_energy_eV_per_atom": 3.0, "band_gap_eV": 0.59, "gap_is_direct": false, "least_direct_gap_eV": 0.75, "density_g_per_cm3": 5.47, "volume_Å3_per_atom": 31.13, "magnetic_order": "none", "dimensions_of_bonding": 3, "is_polar": false, "nearest_neighbours_Å": {"Se–Se": 2.48, "Ag–Se": 2.49, "Cs–Se": 3.61}, "neighbours": {"Cs": "7 Se at 3.61 to 4.00 Å, 5 Ag at 3.68 to 4.09 Å and 1 Cs at 3.91 Å", "Ag": "4 Se (2 at 2.49 to 2.51 and 2 at 2.96 to 3.08 Å, the nearest two 163° apart) [AgSe₄, with angles of 83 to 163°]", "Se1": "4 Ag (2 at 2.49 and 2 at 3.08 Å, the nearest two 99° apart) and 4 Cs (2 at 3.61 and 2 at 3.76 Å)", "Se2": "1 Se at 2.48 Å, 2 Ag at 2.51 and 2.96 Å and 5 Cs at 3.63 to 4.00 Å"}, "shortest_distances_of_other_pairs_Å": {"Ag–Ag": 3.8}, "lowest_mixture_of_other_formulas": [{"formula": "CsAg3Se2", "space_group": "C2/m", "share_of_atoms": 0.571, "formation_energy_eV_per_atom": -0.534, "structure_is_from": "the Materials Project"}, {"formula": "Cs2Se3", "space_group": "Cmc2_1", "share_of_atoms": 0.238, "formation_energy_eV_per_atom": -1.013, "structure_is_from": "the Materials Project"}, {"formula": "Cs2Se2", "space_group": "Pbam", "share_of_atoms": 0.191, "formation_energy_eV_per_atom": -1.179, "structure_is_by_analogy": true}], "energy_above_that_mixture_meV_per_atom": 58}, "notes_on_the_results": {"notes": ["With a gap as narrow as this crystal's, r²SCAN+rVV10 can put the wrong valley lowest, as it does in Ge.", "The crystal's relaxation moved far from the starting structure.", "Through its 4 Se, Ag shares edges with 2 Ag, and corners with 4 Ag (Ag–Se–Ag 85 to 147°). That count leaves out Cs.", "Another structure of this formula, one built by analogy with a form of Cs₂Au₂Se₃, in space group C2/c too, lies 5 meV per atom above the crystal, which counts as a tie, and its volume is about 6% larger.", "No moments survive from a start with parallel spins.", "The band gap is indirect, from a point near k = (0.55, 0, −0.03) to a point near k = (0.44, 0, 0.44). The least direct gap lies at a point near k = (0.61, 0.1, −0.09). Here k is in the reciprocal axes of the conventional cell."], "on_the_method": {"known_error": "On compounds with a large volume per atom in our tests, it missed measured formation enthalpies by 0.06 eV per atom and volumes by 1.7% on average. Its competing phases and elements may have used any of our builds. Put on one zero, their energies agreed within 0.13 meV per atom in nine of ten, but about one magnetic run in fifty ended in another state."}}, "run_times": {"relaxation_and_ground_state": ["The learned potential PET-MAD, first guess at the structure, which DFT may not use (14 atoms): 23 s on 4 vCPUs (AMD EPYC).", "r²SCAN+rVV10 single point (14 atoms, 24 k-points, spin-polarised): 34 s on 4 vCPUs (Intel Xeon).", "r²SCAN+rVV10 single point, 2 runs (14 atoms): 14 s (128 k-points) and 16 s (96 k-points) on 16 vCPUs (Intel Xeon).", "r²SCAN+rVV10 relaxation, 2 runs (14 atoms): 5 s (48 k-points, 2 steps) and 34 s (24 k-points, 14 steps) on 16 vCPUs.", "r²SCAN+rVV10 single point with band energies, 4 runs (14 atoms, 60 k-points): from 10 s (bands at 15 k-points) to 28 s (bands at 114 k-points) on 16 vCPUs (Intel Xeon), summing to 79 s.", "Together these used 43 vCPU-minutes."]}}